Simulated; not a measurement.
{"formula": "TaP2O7", "space_group": "Pa-3", "property": "electric field gradients and quadrupole couplings", "method": {"name": "r²SCAN", "program": "dft", "known_error": "In our tests on 74 crystals, none a known magnet or with a U, 83 quadrupole couplings lay typically 10% from the measured ones, but small ones can be far off, and in four salts with nearly degenerate d orbitals Fe's Mössbauer splittings were mostly 1.6 to 3 times too large."}, "notes": ["The gradients are for atoms at rest. Vzz is the tensor's principal value of largest size. A coupling is the size of eQVzz/h, for the isotope's tabulated quadrupole moment Q (Stone, IAEA, INDC(NDS)-0833, 2021). A site's number counts its element's sites in the structure's order.", "Spin–orbit coupling is left out, which can move the gradients at and beside Ta. In our tests it moved some heavy elements' by next to nothing, and Bi's in Bi₂Se₃ by over half.", "The remaining notes are on the crystal's structure and ground state.", "The magnetic orders were compared without spin–orbit coupling, which is strong on Ta, and can change which is lowest.", "r²SCAN can choose the wrong magnetic order, or give one to a crystal that really has none."], "caution": "The crystal's structure or ground state is in some doubt; see the notes after the results.", "structure": {"cell": {"a": 8.355}, "sites": [["Ta", "4a", 0, 0, 0], ["P", "8c", 0.3911, 0.3911, 0.3911], ["O", "4b", 0.5, 0.5, 0.5], ["O", "24d", 0.0568, 0.7203, 0.4174]], "relaxed_in": "r²SCAN", "starting_structure": "a calculated one from the Materials Project"}, "values": {"sites": {"Ta": {"Vzz_1e21_V_per_m2": 14.1, "asymmetry": 0.13, "isotope": "181Ta", "quadrupole_coupling_size_MHz": 1083, "highest_NQR_line_MHz": 232}, "P": {"Vzz_1e21_V_per_m2": 5.07, "asymmetry": 0.42}, "O1": {"Vzz_1e21_V_per_m2": 16.2, "asymmetry": 0.04, "Vzz_axis": "along ⟨111⟩ (towards a neighbouring P)", "isotope": "17O", "quadrupole_coupling_size_MHz": 10.0, "highest_NQR_line_MHz": 3.0}, "O2": {"Vzz_1e21_V_per_m2": 10.6, "asymmetry": 0.17, "Vzz_axis": "towards a neighbouring P", "isotope": "17O", "quadrupole_coupling_size_MHz": 6.53, "highest_NQR_line_MHz": 1.95}}}, "ground_state": {"method": "r²SCAN", "program": "dft", "energy_above_hull_meV_per_atom": 87, "magnetic_order": "ferromagnetic"}, "notes_on_the_results": {"notes": ["By Löwdin's projections, O1's p orbital along the axis of Vzz holds 1.49 electrons, and the two across it 1.85 each on average; O2's p orbital along the axis of Vzz holds 1.54 electrons, and the two across it 1.78 each on average. These counts move charge from anions to cations, so they compare only between sites with like neighbours, and to about 0.03 electron. In our tests such counts followed large changes of a gradient, but not always those of about 10%.", "The gradients are those of the magnetic state, whose order, uneven filling of the orbitals or slight distortion can give a site a gradient or an asymmetry that the structure's symmetry forbids. Where it makes a site's atoms differ, the largest is given. Vzz runs from +10.0 to +10.6 at O2. An NQR line leaves out the hyperfine field of that order, which would split it.", "The remaining notes are on the crystal's structure and ground state.", "Another structure of this formula, one built by analogy with a form of VP₂O₇, in space group P2_1, lies 15 meV per atom below the crystal.", "A distortion to a lower symmetry strains the crystal by up to 1.3% and shifts atoms by up to 0.03 Å, which is averaged out in the structure that is given.", "Without a U, the gap in r²SCAN of a compound with moments on an open d shell can be several times too narrow."]}, "run_times": {"this_property": ["r²SCAN single point with electric field gradients (40 atoms, 96 k-points, spin-polarised): 30 s on 16 vCPUs (AMD EPYC).", "r²SCAN single point (40 atoms, 96 k-points, spin-polarised): 38 s on 16 vCPUs (AMD EPYC).", "Together these used 18 vCPU-minutes."]}}